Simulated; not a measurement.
{"property": "capture of carriers at a defect's level", "host": "4H-SiC", "formula": "SiC", "space_group": "P6_3mc", "defect": "Cl on a site of C next to P on a site of Si", "symbol": "Cl_C–P_Si", "level": "(+1/0)", "lies_on": "the hexagonal site of C and the hexagonal site of Si", "series": ["Capture at the levels of Cl_C–P_Si in 4H-SiC", "Capture at the (+1/0) level of Cl_C in 4H-SiC, alone and with a neighbouring defect", "Capture at the (+1/0) level of P_Si in 4H-SiC, alone and with a neighbouring defect"], "method": "Every value is calculated by DFT, and not measured, in our plane-wave PAW DFT code. Each is under its method's name: the screened hybrid HSE06; DD-r²SCAN, which is r²SCAN with a share of 1/ε∞ = 0.151 of unscreened exact exchange; the middle-range hybrid HISS; or plain r²SCAN, whose gap is too narrow. The cell has 160 sites, on r²SCAN's lattice, with a shifted 2×2×2 k-mesh and smooth cutoffs centred on 390 eV (HSE06, DD-r²SCAN, HISS and r²SCAN). Each charge's start came from a search of many sites, shapes and spins in r²SCAN and HSE06, on an earlier build. HSE06 relaxed those starts. To find two states that a downhill path joins, one charge's structure is then given the other charge and relaxed. Each method relaxed both states at those spins, and followed each along the line through the minima, with closed shells kept unpolarised. Lower electronic states were searched for at both minima's structures, and not at the other points. The points take a looser SCF tolerance than the default, which moved a test's energy by under 0.2 meV. Where the carrier leaves its orbital on the defect, the difference of the two curves is extended as a straight line. Levels have Kumagai and Oba's correction (Phys. Rev. B 89, 195205), and count from that method's own band edges. The ions beyond the cell are added, as a second vibration that a point charge displaces, to the relaxation energies, Huang–Rhys factors, light, barriers and cross-sections. Cross-sections follow Alkauskas, Yan and Van de Walle (Phys. Rev. B 90, 075202), on each method's anharmonic curves. All take HSE06's electron–phonon coupling with the bands within 26 meV of the edge, uncorrected for the cell's charge, and a point charge's Sommerfeld factor at HSE06's harmonic mean mass. That analysis is by our own code. There is no spin–orbit coupling, dispersion term, vibrational entropy or narrowing of the gap by vibrations.", "lab_check": {"result": "This kind missed most of the marks that were set before it was compared with measurements. Only its levels passed. The figures are HSE06's, mostly for Si, Ge and GaN, and no gate oxide or silicon nitride was checked.", "levels": "Passed in HSE06 and DD-r²SCAN, and missed in the other two. 55 of 57 were found, and missed by 0.13 eV on average (10% of the gap), and by up to 0.67. DD-r²SCAN's missed by 0.13, HISS's by 0.18 and r²SCAN's by 0.28. Differences within a host missed by 0.14 eV, which is 90% of their mean size, though those over 0.2 eV had the right sign in 93% of pairs. The only three in oxides (Ga₂O₃ and ZnO) were all about 0.4 eV too shallow (34 to 71% of their depth). HSE06's gaps of GaN and AlN are 8% too narrow, and the other hybrids' 5 to 16% too wide. Oxides' gaps may be further off.", "relaxation_energies": "Missed. 20 were too large by 0.17 eV on average (53% of the measured mean), as an offset and not a factor, and the other hybrids' were larger still. In GaN about 0.07 eV of that comes from how the measured ones are defined. Changes within a host were good to 28%, and those over 0.1 eV had the right sign in 96% of pairs. Ten phonon energies were 37% too low, largely as they leave out the ions beyond the cell.", "light": "Missed. All 16 energies were too low, by 0.45 eV on average (17%; DD-r²SCAN's missed by 12% and HISS's by 11%) and by up to 1.3 in ZnO, though changes over 0.2 eV within a host all had the right sign. Ten widths in GaN were within 11% on average, but their order was unreliable.", "cross_sections": "Missed badly. 30 of 44 got a value. The 16 that release under three times their relaxation energy were off by a median factor of 10, and by up to 10⁵. The other 14 were off by a median factor of about 6,000, and by up to 10¹⁰ or more, nearly all too low, as were all 7 at attractive centres.", "barriers": "Missed. The cross-sections' own had a value for only 11, which missed by 0.02 eV on average, or as much as their size. Of the 16 classical barriers on the curves, 8 were under 0.1 eV, and the rest were 0.12 to 2.3 eV. So a high barrier or a small cross-section here doesn't show that the real capture is slow."}, "known_error": "A random sample, of 69 levels of 25 defects, was repeated in HSE06 in a cell about twice as large, at one k-point. In gaps over 2 eV the levels moved by 0.3% of the gap on average, the relaxation energies by 1.5% of their mean and the barriers by 5% of theirs. In narrower gaps those were 1.3%, 7% and 27%, the last mostly in a few cases. Cross-sections typically moved under twofold, but at worst by over 10⁵ (in Ge). By the later, fuller set of those repeats, about one in nine distances between the minima, and one in seven Huang–Rhys factors, moved by 10% or more. Searching 26 crossings in all coordinates changed their barriers by about 20% of their mean, and lowered 5 by over 0.1 eV. In a small cell, VASP's HSE06 repeated 172 sums of the two relaxation energies to 0.3% of their mean in the wider gaps, and to 0.5% in the narrower. In one more it ended in another electronic state, and was 55% higher. A barrier that rests on an extended curve is rough. Searching 61 defects again, with three times the random moves, found a lower state at 7 of their 183 stable charges (4%).", "definitions": "Q is the mass-weighted distance along the straight line from the higher charge's minimum (x = 0) to the lower's (x = 1). A charge's relaxation energy is its energy at the other's structure above its own minimum. Its phonon energy is from the cell's curvature along Q about that minimum, and its Huang–Rhys factor counts the phonons in its relaxation. A barrier on the curves is the least classical energy at which the two states meet, with the carrier at its band's edge. Tunnelling or a crossing off the line can make a real activation energy far lower, and a repulsive centre's field adds to it. Marcus's is (released − λ)²/4λ, for the mean relaxation energy λ, where the two are within twofold. A capture is inverted if it releases more than the final charge's relaxation energy. Light's energies are vertical ones, between the level and that band's edge. They're given where they lie in the gap and both charges keep the carrier on the defect, and don't show that it glows. A width is at half height, for a Gaussian. It takes one vibration along the line for all those in the cell, and so is narrower than they would give wherever soft and stiff ones both take part. A cross-section is for direct capture by many phonons alone, into one final structure, and is the coefficient over √(3kT/m), with the density-of-states mass. It leaves out capture through excited or hydrogen-like states, other vibrations, Auger capture and light, so a real one can be far larger. The carrier is taken to be in its band, though many oxides trap holes by themselves. A host's atom between the sites, with an empty site beside it, has sometimes just swung aside by about 1 Å, with its bonds whole. A small v is a vacancy.", "notes_with_values_in_HSE06_unless_they_name_another_method": ["Some of these results are doubtful; see the notes after them."], "band_gap_eV": {"HSE06": 3.14, "DD-r²SCAN": 3.5, "HISS": 3.68, "r²SCAN": 2.61}, "level_above_valence_band_eV": {"HSE06": 2.55, "DD-r²SCAN": 2.74, "HISS": 2.96, "r²SCAN": 2.14}, "distance_between_the_minima_u½Å": {"HSE06": 1.0, "DD-r²SCAN": 1.0, "HISS": 1.02, "r²SCAN": 0.96}, "longest_move_of_an_atom_Å": {"HSE06": 0.14, "DD-r²SCAN": 0.13, "HISS": 0.13, "r²SCAN": 0.14}, "part_of_each_relaxation_energy_from_ions_beyond_the_cell_eV": 0.09, "states": [{"charge": 1, "net_spin_μB": 1, "structure_in_HSE06": "One Cl lies on a 4-fold site of C, with 3 Si at 2.19 to 2.47 Å and 1 P at 2.73 Å. One P lies 0.83 Å from a 4-fold site of Si, with 3 C at 1.81 Å and 3 Si at 2.47 Å. Those two atoms are 2.73 Å apart.", "relaxation_energy_eV": {"HSE06": 0.49, "DD-r²SCAN": 0.55, "HISS": 0.6, "r²SCAN": 0.45}, "phonon_energy_meV": {"HSE06": 53, "DD-r²SCAN": 58, "HISS": 60, "r²SCAN": 53}, "Huang_Rhys_factor": {"HSE06": 8.3, "DD-r²SCAN": 8.6, "HISS": 9.2, "r²SCAN": 7.6}}, {"charge": 0, "net_spin_μB": 0, "structure_in_HSE06": "One Cl lies on a 4-fold site of C, with 3 Si at 2.18 to 2.62 Å and 1 P at 2.74 Å. One P lies 0.83 Å from a 4-fold site of Si, with 3 C at 1.81 Å and 3 Si at 2.47 to 2.48 Å. Those two atoms are 2.74 Å apart. Of the host's other atoms, these have drawn together: Si–Si from 3.08 to 2.48 Å, Si–Si from 3.08 to 2.48 Å and Si–Si from 3.08 to 2.50 Å.", "relaxation_energy_eV": {"HSE06": 0.33, "DD-r²SCAN": 0.38, "HISS": 0.43, "r²SCAN": 0.3}, "phonon_energy_meV": {"HSE06": 54, "DD-r²SCAN": 58, "HISS": 61, "r²SCAN": 51}, "Huang_Rhys_factor": {"HSE06": 5.2, "DD-r²SCAN": 5.8, "HISS": 6.3, "r²SCAN": 4.8}}], "electron_capture": {"reaction": "Cl_C–P_Si(+1) + e⁻ → Cl_C–P_Si(0)", "centre": "attractive", "energy_released_eV": {"HSE06": 0.59, "DD-r²SCAN": 0.77, "HISS": 0.72, "r²SCAN": 0.47}, "barrier_on_the_curves_eV": {"r²SCAN": 0.05}, "Marcus's_barrier_eV": {"HSE06": 0.02, "DD-r²SCAN": 0.05, "HISS": 0.02, "r²SCAN": 0.01}, "emitted_light_eV": {"HSE06": 0.26, "DD-r²SCAN": 0.38, "HISS": 0.29, "r²SCAN": 0.17}, "absorbed_light_that_frees_the_carrier_eV": {"HSE06": 1.08, "DD-r²SCAN": 1.31, "HISS": 1.32, "r²SCAN": 0.92}, "doubts_on_the_cross_section": "A value over 1.2e-13 cm² passes what s-wave scattering allows at 300 K, so it only shows that the capture is very fast.", "direct_multiphonon_cross_section_at_300_K_cm²": {"HSE06": 1.8e-13, "DD-r²SCAN": 5.3e-14, "HISS": 1.6e-13, "r²SCAN": 3.5e-13}, "its_range_among_the_hybrids_in_decades": 0.5, "in_HSE06": {"coupling_eV_per_u½Å": 0.18, "coupling_taken_at": "Cl_C–P_Si(0)", "Sommerfeld_factor_at_300_K": 9.5, "coefficient_at_300_K_cm³_per_s": 3.5e-06, "cross_section_cm²": {"150 K": 3.2e-13, "450 K": 1.4e-13}, "its_activation_energy_near_300_K_eV": -0.02}}, "hole_capture": {"reaction": "Cl_C–P_Si(0) + h⁺ → Cl_C–P_Si(+1)", "centre": "neutral", "energy_released_eV": {"HSE06": 2.55, "DD-r²SCAN": 2.74, "HISS": 2.96, "r²SCAN": 2.14}, "barrier_rests_on_an_extended_curve_in": "HSE06, DD-r²SCAN, HISS and r²SCAN", "Marcus's_barrier_eV": {"HSE06": "over 2.5", "DD-r²SCAN": "over 2.5", "HISS": "over 2.5", "r²SCAN": 2.08}, "emitted_light_eV": {"HSE06": 2.06, "DD-r²SCAN": 2.19, "HISS": 2.36, "r²SCAN": 1.69}, "its_width_at_0_K_eV": {"HSE06": 0.47, "DD-r²SCAN": 0.49, "HISS": 0.52, "r²SCAN": 0.45}, "absorbed_light_that_frees_the_carrier_eV": {"HSE06": 2.88, "DD-r²SCAN": 3.12, "HISS": 3.39, "r²SCAN": 2.43}, "doubts_on_the_cross_section": "In HSE06 the capture releases over three times its relaxation energy, where one vibration gives far too little, and other routes usually take over.", "direct_multiphonon_cross_section_at_300_K_cm²": {"HSE06": "under 1e-24", "DD-r²SCAN": "under 1e-24", "HISS": "under 1e-24", "r²SCAN": 2.3e-24}, "in_HSE06": {"coupling_eV_per_u½Å": 0.0044, "coupling_taken_at": "Cl_C–P_Si(+1)", "Sommerfeld_factor_at_300_K": 1.0}}, "agreement_between_methods": {"the_level_lies": {"in the gap's upper half": "HSE06, DD-r²SCAN, HISS and r²SCAN"}, "the_lower_barrier_on_the_curves_is": {"the electron's": "HSE06, DD-r²SCAN, HISS and r²SCAN"}, "the_electron's_capture_is": {"inverted": "HSE06, DD-r²SCAN, HISS and r²SCAN"}, "the_hole's_capture_is": {"inverted": "HSE06, DD-r²SCAN, HISS and r²SCAN"}, "range_of_λ_among_the_hybrids_as_percent_of_its_mean": 22}, "atoms_in_HSE06": {"orbital_that_takes_the_carrier": "By Löwdin's projections at x = 0.5 and one k-point, which can make like atoms differ, it has 31% on Si3 (mostly p), and 27% on the half of the atoms that is furthest from the defect.", "bonds_and_near_distances_that_change_most_Å_from_+1_to_0": ["Si6–Si3 2.639 → 2.478", "Si3–Si4 2.635 → 2.482", "Si3–Si5 2.646 → 2.499", "Si3–Cl1 2.474 → 2.615", "Si6–C5 1.897 → 1.942", "Si4–C4 1.888 → 1.931"], "columns": "atom | place at x = 0, in Å from the defect's middle | move to x = 1, in Å | moments at x = 0 and 1, in μB | Bader charges likewise", "nearest_atoms": ["Cl1 | 0.00 0.00 1.37 | 0.00 -0.01 0.01 | 0.02 0.00 | -0.87 -0.87", "P1 | 0.00 0.00 -1.37 | 0.00 0.00 0.01 | 0.00 0.00 | 1.43 1.43", "C1 | 0.00 1.80 -1.18 | 0.00 0.00 0.00 | 0.00 0.00 | -2.61 -2.61", "C2 | -1.55 -0.90 -1.18 | 0.00 0.00 0.00 | 0.00 0.00 | -2.62 -2.62", "C3 | 1.56 -0.90 -1.18 | 0.00 0.00 0.00 | 0.00 0.00 | -2.62 -2.62", "Si1 | 1.79 -1.04 2.10 | -0.01 0.00 0.00 | 0.01 0.00 | 2.86 2.86", "Si2 | -1.79 -1.04 2.10 | 0.01 0.00 -0.01 | 0.01 0.00 | 2.86 2.86", "Si3 | 0.00 2.33 2.20 | 0.00 0.13 0.05 | 0.25 0.00 | 2.46 1.99", "Si4 | -1.53 4.46 2.00 | 0.05 -0.03 0.02 | 0.07 0.00 | 2.84 2.82", "Si5 | 1.54 4.47 2.00 | -0.04 -0.03 0.02 | 0.06 0.00 | 2.85 2.83", "Si6 | 0.00 3.59 4.52 | 0.00 0.00 -0.06 | 0.07 0.00 | 2.83 2.81", "C4 | -3.07 5.33 1.35 | 0.01 -0.01 0.01 | 0.01 0.00 | -2.86 -2.85", "C5 | 0.00 3.57 6.41 | 0.00 0.00 -0.02 | 0.01 0.00 | -2.85 -2.85"]}, "curves_in_HSE06": {"columns": "x | Q in u½Å | the cell's energy in eV above its own minimum, of Cl_C–P_Si(+1) | of Cl_C–P_Si(0). Brackets mark a point that the curve leaves out, as one charge's electrons are changing their state there or before it, and a dash one that wasn't obtained.", "points": ["-3.18 | -3.18 | 2.620 | –", "-2.73 | -2.73 | 1.777 | –", "-1.53 | -1.53 | 0.488 | (0.999)", "-0.62 | -0.62 | 0.108 | 0.501", "0.00 | 0.00 | 0.000 | 0.240", "0.25 | 0.25 | 0.022 | 0.149", "0.50 | 0.50 | 0.093 | 0.073", "0.75 | 0.75 | 0.218 | 0.020", "1.00 | 1.00 | 0.403 | 0.000", "1.68 | 1.68 | 1.229 | 0.193", "2.16 | 2.16 | 2.144 | 0.635", "2.65 | 2.66 | (2.999) | 1.426", "3.15 | 3.15 | – | 2.625"]}, "host_crystal": {"primitive_cell_Å": ["3.0779 0.0000 0.0000", "-1.5390 2.6655 0.0000", "0.0000 0.0000 10.0772"], "supercell_matrix": [[0, 4, 0], [2, -1, -1], [-5, -2, 0]], "nearest_image_Å": 12.3, "means_over_directions_in_r²SCAN": {"optical_permittivity": 6.64, "static_permittivity": 10.0, "mean_longitudinal_optical_phonon_meV": 121}, "masses_of_one_band_and_valley_in_HSE06": {"electron": {"density_of_states": 0.35, "harmonic_mean": 0.34}, "hole": {"density_of_states": 1.6, "harmonic_mean": 0.68}}}, "notes_on_the_results": {"notes_with_values_in_HSE06_unless_they_name_another_method": ["In HSE06, DD-r²SCAN, HISS and r²SCAN part of the carrier's orbital lies far from the defect's middle, so its values may depend on the cell's size."]}, "run_times": ["HSE06 relaxation and search for lower electronic states in our DFT code, 3 runs (160 atoms): 21 to 26 s each on one H100.", "HSE06 in our DFT code: both charges' relaxations, the points of both curves, and the searches for lower electronic states (160 atoms): 177 s on one H100.", "HSE06 relaxation of the perfect supercell, and band edges in the primitive cell, in our DFT code (160 atoms): 12 s on one H200.", "HSE06 electron–phonon couplings with the band edges in our DFT code (160 atoms): 102 s on one H100.", "DD-r²SCAN in our DFT code: both charges' relaxations, the points of both curves, and the searches for lower electronic states (160 atoms): 264 s on one H100.", "DD-r²SCAN relaxation of the perfect supercell, and band edges in the primitive cell, in our DFT code (160 atoms): 15 s on one H100.", "HISS in our DFT code: both charges' relaxations, the points of both curves, and the searches for lower electronic states (160 atoms): 221 s on one H100.", "HISS relaxation of the perfect supercell, and band edges in the primitive cell, in our DFT code (160 atoms): 33 s on one H200.", "r²SCAN in our DFT code: both charges' relaxations, the points of both curves, and the searches for lower electronic states (160 atoms): 901 s on 32 vCPUs (AMD EPYC 9755).", "r²SCAN relaxation of the perfect supercell, and band edges in the primitive cell, in our DFT code (160 atoms): 17 s on 32 vCPUs (AMD EPYC)."]}